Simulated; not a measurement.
{"formula": "Cu2CdSnTe4", "space_group": "I-42m", "property": "Seebeck coefficient against doping and temperature", "of": {"carriers": "holes"}, "method": {"name": "Boltzmann equation at a constant relaxation time, on r²SCAN's bands with spin–orbit coupling and without rVV10", "program": "The DFT code and BoltzTraP2 26.3.1", "known_error": "In our tests on six undoped semimetals at 300 K, it had the wrong sign in four, and missed the measured coefficients by 9 to 177 μV/K. In our tests on 18 doped crystals with gaps under 1 eV in r²SCAN, it missed 76 measured coefficients by 24 μV/K in the median, and nine in ten by under 100."}, "notes": ["The undoped values hang on the gap, and the coefficient above all on the assumption that electrons and holes have the same relaxation time.", "Each mass is that of one parabolic band with as many holes and the same conductivity or Seebeck coefficient. Those are of the holes alone, and count the undoped crystal's own among them.", "The values without an axis are for grains of all orientations side by side.", "While one sign of carrier conducts, the coefficient depends on how the relaxation time changes with energy, and not on its length. The second set of values has scattering in proportion to the density of states, which in doped crystals missed measurements by more, nearly always falling short, and sometimes had the wrong sign.", "Doping only moves the Fermi level in the static crystal's bands, which is crude at 10²¹ per cm³. Phonon drag and polarons are left out, and whether the crystal can be so doped or so heated isn't calculated.", "The remaining notes are on the crystal's structure and ground state.", "r²SCAN+rVV10 puts Cu's and Ag's filled d levels too high, so such a compound's gap is typically 0.6 to 1.1 eV too narrow, and can close.", "With spin–orbit coupling a gap in r²SCAN+rVV10 is usually too narrow, so it needn't be nearer the real one than the gap without."], "caution": "Some of these results are doubtful; see the notes after them.", "structure": {"cell": {"a": 6.218, "c": 12.3}, "sites": [["Cu", "4d", 0, 0.5, 0.25], ["Cd", "2a", 0, 0, 0], ["Sn", "2b", 0, 0, 0.5], ["Te", "8i", 0.2479, 0.2479, 0.358]], "relaxed_in": "r²SCAN+rVV10", "starting_structure": "a calculated one from the Materials Project"}, "values": {"net_doping_per_cm3": [1e+18, 1e+19, 1e+20, 1e+21], "seebeck_coefficient_microvolt_per_K": {"300 K": [-44, 170, 92, 33], "600 K": [-54, 9, 150, 67], "900 K": [-39, -16, 140, 97]}, "seebeck_coefficient_with_scattering_by_density_of_states_microvolt_per_K": {"300 K": [-96, -9, 50, 4], "600 K": [-88, -74, 52, 11], "900 K": [-73, -70, 0, 20]}, "seebeck_coefficient_by_axis_microvolt_per_K": {"a": {"300 K": [-56, 165, 93, 34], "600 K": [-66, -3, 151, 69], "900 K": [-54, -30, 136, 100]}, "c": {"300 K": [-20, 177, 91, 31], "600 K": [-30, 34, 149, 63], "900 K": [-8, 15, 148, 93]}}, "conductivity_over_relaxation_time_1e18_per_ohm_m_s": {"300 K": [0.46, 0.69, 5.4, 39], "600 K": [2.1, 2.0, 5.3, 39], "900 K": [4.4, 4.3, 5.9, 37]}, "conductivity_over_relaxation_time_by_axis_1e18_per_ohm_m_s": {"a": {"300 K": [0.46, 0.66, 5.1, 39], "600 K": [2.1, 2.0, 5.1, 39], "900 K": [4.6, 4.4, 5.8, 37]}, "c": {"300 K": [0.47, 0.75, 5.9, 40], "600 K": [2.0, 2.0, 5.7, 39], "900 K": [4.2, 4.2, 6.2, 38]}}, "undoped_seebeck_coefficient_microvolt_per_K": {"300 K": -84, "600 K": -61, "900 K": -42}, "undoped_seebeck_coefficient_with_scattering_by_density_of_states_microvolt_per_K": {"300 K": -98, "600 K": -89, "900 K": -74}, "undoped_seebeck_coefficient_by_axis_microvolt_per_K": {"a": {"300 K": -95, "600 K": -73, "900 K": -56}, "c": {"300 K": -62, "600 K": -36, "900 K": -11}}, "undoped_conductivity_over_relaxation_time_1e18_per_ohm_m_s": {"300 K": 0.48, "600 K": 2.1, "900 K": 4.4}, "undoped_conductivity_over_relaxation_time_by_axis_1e18_per_ohm_m_s": {"a": {"300 K": 0.48, "600 K": 2.1, "900 K": 4.6}, "c": {"300 K": 0.49, "600 K": 2.1, "900 K": 4.2}}, "undoped_carriers_of_each_sign_per_cm3": {"300 K": 2.5e+18, "600 K": 1.3e+19, "900 K": 3.2e+19}, "fermi_level_below_the_valence_band_top_eV": {"300 K": [-0.02, 0.01, 0.12, 0.41], "600 K": [-0.04, -0.02, 0.1, 0.39], "900 K": [-0.05, -0.04, 0.06, 0.37]}, "conductivity_mass_in_electron_masses": {"300 K": [0.47, 0.48, 0.52, 0.71], "600 K": [0.52, 0.53, 0.55, 0.73], "900 K": [0.58, 0.58, 0.6, 0.75]}, "seebeck_mass_in_electron_masses": {"300 K": [0.62, 0.64, 0.71, 1.1], "600 K": [0.71, 0.71, 0.76, 1.1], "900 K": [0.81, 0.81, 0.84, 1.2]}, "highest_power_factor_over_relaxation_time_1e10_W_per_m_K2_s": {"300 K": 4.7, "600 K": 17, "900 K": 35}, "doping_at_that_power_factor_per_cm3": {"300 K": 7e+19, "600 K": 1e+21, "900 K": 1e+21}, "seebeck_coefficient_at_that_power_factor_microvolt_per_K": {"300 K": 111, "600 K": 67, "900 K": 97}, "with_a_coefficient_of_at_least_100_microvolt_per_K": {"highest_power_factor_over_relaxation_time_1e10_W_per_m_K2_s": {"600 K": 15, "900 K": 35}, "doping_at_that_power_factor_per_cm3": {"600 K": 3e+20, "900 K": 9e+20}, "seebeck_coefficient_at_that_power_factor_microvolt_per_K": {"600 K": 100, "900 K": 100}}, "gap_of_these_bands_eV": 0.03}, "ground_state": {"method": "r²SCAN+rVV10", "program": "dft", "energy_above_hull_meV_per_atom": 12, "magnetic_order": "none"}, "notes_on_the_results": {"notes": ["The undoped crystal's own electrons and holes change the coefficient by 10 μV/K or more up to 10¹⁹ per cm³ at 300 K, up to 10²⁰ at 600 K and up to 10²⁰ at 900 K, and the second set's often at heavier doping and lower temperature too. Those values, of which some even have their sign reversed, hang on the gap, and on giving electrons and holes the same relaxation time. r²SCAN usually makes a gap too narrow. HSE06 gives these bands a gap of 0.51 eV.", "The bands have a gap of 0.03 eV, against a gap of 0.21 eV without spin–orbit coupling. A narrow gap or an overlap can change much with the method, and these results with it.", "Within 0.3 eV of their top, the valence bands have maxima at Γ (one valley) and at Γ (one valley, 0.03 eV lower).", "The sums count the calculated bands' states within 1.2 eV of the band edges, with BoltzTraP2's limit on the Fermi function's argument (fd._FD_XMAX) set to 60. For the second set, our script finds the mean squared velocity at each energy in bins of 0.005 meV, on up to eight randomly shifted k-meshes.", "BoltzTraP2 interpolated the bands from 154 k-points that symmetry leaves distinct, and misses further points near the edges by about 2 meV. As a check, the sums were repeated with those further points in the interpolation, and on a coarser mesh of the interpolated bands, each time with other random shifts. That changes the given tables of Seebeck coefficients and conductivities by 6% or less, with a coefficient's size taken as at least 86 μV/K and at most 500.", "The highest power factor is sought among the dopings of 10¹⁷ to 10²¹ per cm³ that give the coefficient the carriers' own sign, and leave the Fermi level within 0.5 eV of the gap. At 600 and 900 K it is still rising at one of those limits. At 600 and 900 K its coefficient is under 100 μV/K in size, so the carriers' own conduction of heat would leave a poor thermoelectric."]}, "run_times": {"this_property": ["r²SCAN single point, 2 runs (8 atoms): 7 s (36 k-points) and 15 s (144 k-points) on 4 vCPUs (AMD EPYC).", "r²SCAN single point with band energies, 3 runs (8 atoms, 5×5×5 k-mesh): from 12 s (bands at 7 k-points) to 30 s (bands at 61 k-points) on 4 vCPUs (AMD EPYC), summing to 54 s.", "r²SCAN+SOC single point with band energies, 4 runs (8 atoms, 75 k-points): from 24 s (bands at 22 k-points) to 56 s (bands at 70 k-points) on 16 vCPUs (AMD EPYC), summing to 2.7 min.", "BoltzTraP2, band interpolation and Boltzmann transport, 3 runs (8 atoms, 8 bands): from 17 s (190 irreducible k-points) to 44 s (154 irreducible k-points) on 4 vCPUs (Intel Xeon), summing to 83 s.", "BoltzTraP2, band interpolation and search for valleys (8 atoms, 8 bands, 154 irreducible k-points): 10 s on 4 vCPUs (AMD EPYC).", "Together these used 54 vCPU-minutes."]}}